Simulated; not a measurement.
{"formula": "Fe3Ni20B6", "space_group": "Fm-3m", "property": "magnetocrystalline anisotropy and orbital moments", "method": {"name": "r²SCAN with spin–orbit coupling, by second variation with a local stand-in for r²SCAN's exchange–correlation kernel in the spins' response", "program": "dft", "known_error": "We haven't tested its orbital moments against measurements."}, "notes": ["Orbital moments are means over a site's atoms, within atomic spheres, in second variation, and positive where parallel to the atom's spin.", "The finest k-mesh has 125 points, with 155 empty bands and a smearing of 0.1 eV.", "An element's sites are numbered as they come in the structure.", "The remaining notes are on the crystal's structure and ground state.", "r²SCAN can give a metal moments that are too large, or that the real one lacks, and can choose the wrong order."], "structure": {"cell": {"a": 10.371}, "sites": [["Fe", "4a", 0, 0, 0], ["Fe", "8c", 0.25, 0.25, 0.25], ["Ni", "32f", 0.382, 0.382, 0.382], ["Ni", "48h", 0, 0.1694, 0.1694], ["B", "24e", 0.2724, 0, 0]], "relaxed_in": "r²SCAN", "starting_structure": "a calculated one from the Materials Project"}, "values": {"anisotropy_constant_MJ_per_m3": null, "spin_magnetisation_T": 0.6, "orbital_moments_μB": {"spins along a": {"Fe1": 0.04, "Fe2": 0.05, "Ni1": 0.012, "Ni2": 0.015}}}, "ground_state": {"method": "r²SCAN", "program": "dft", "energy_above_hull_meV_per_atom": 0, "magnetic_order": "ferromagnetic"}, "notes_on_the_results": {"notes": ["Spin–orbit coupling is added to the collinear state by second variation. In r²SCAN the spin moments within atomic spheres are Fe1 3.19, Fe2 3.38, Ni1 0.29, Ni2 0.25 μB.", "The crystal and its order are cubic, so to second order in the coupling no direction is favoured. The fourth-order constant that is left isn't calculated. In a metal it is usually some hundredths of a MJ/m³, but can be much more where an atom has a large orbital moment."]}, "run_times": {"this_property": ["r²SCAN single point with force-theorem magnetic anisotropy (29 atoms, 5×5×5 k-mesh, spin-polarised): 66 s on 16 vCPUs (AMD EPYC)."]}}